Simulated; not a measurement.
{"formula": "Cu6AlSn", "space_group": "Pmm2", "property": "electric field gradients and quadrupole couplings", "method": {"name": "r²SCAN", "program": "dft", "known_error": "In our tests on 74 crystals, 83 quadrupole couplings of various elements lay typically 10% from the measured ones, and within 25% four times in five, though small ones can be far off."}, "notes": ["The gradients are for atoms at rest. Vzz is the tensor's principal value of largest size. A coupling is the size of eQVzz/h, for the isotope's tabulated quadrupole moment Q (Stone, IAEA, INDC(NDS)-0833, 2021). A site's number counts its element's sites in the structure's order.", "Spin–orbit coupling is left out, which can move the gradients at and beside Sn. In our tests it moved some heavy elements' by next to nothing, and Bi's in Bi₂Se₃ by over half.", "The remaining notes are on the crystal's structure and ground state.", "r²SCAN puts grey tin, the reference for Sn, about 0.1 eV per atom too far below white tin, the metal (against the real difference in Mehl et al., arXiv:2010.07168). So a metal's formation energy can be about 0.1 eV too high for each Sn atom, as our fit to measured intermetallics also finds, with a wide scatter. That changes its energy above the hull only where elemental Sn is a competing phase."], "caution": "Some of these results are doubtful; see the notes after them.", "structure": {"cell": {"a": 4.238, "b": 5.376, "c": 4.583}, "sites": [["Cu", "1a", 0, 0, 0], ["Cu", "1d", 0.5, 0.5, 0.3604], ["Cu", "2g", 0, 0.2646, 0.5353], ["Cu", "2h", 0.5, 0.2644, 0.8613], ["Al", "1b", 0, 0.5, 1.0284], ["Sn", "1c", 0.5, 0, 0.3632]], "relaxed_in": "r²SCAN", "starting_structure": "a guess, made by putting other elements into a known structure and scaling its cell"}, "values": {"sites": {"Cu1": {"Vzz_1e21_V_per_m2": 0.55, "asymmetry": 0.69, "Vzz_axis": "along a", "isotope": "63Cu", "quadrupole_coupling_size_MHz": 2.91, "highest_NQR_line_MHz": 1.56}, "Cu2": {"Vzz_1e21_V_per_m2": 1.91, "asymmetry": 0.68, "Vzz_axis": "along b (towards a neighbouring Sn)", "isotope": "63Cu", "quadrupole_coupling_size_MHz": 10.2, "highest_NQR_line_MHz": 5.47}, "Cu3": {"Vzz_1e21_V_per_m2": -1.57, "asymmetry": 0.9, "Vzz_axis": "at 40° to its shortest bond (to Cu)", "isotope": "63Cu", "quadrupole_coupling_size_MHz": 8.36, "highest_NQR_line_MHz": 4.71}, "Cu4": {"Vzz_1e21_V_per_m2": 0.71, "asymmetry": 0.26, "Vzz_axis": "at 81° to its shortest bond (to Cu)", "isotope": "63Cu", "quadrupole_coupling_size_MHz": 3.77, "highest_NQR_line_MHz": 1.91}, "Al": {"Vzz_1e21_V_per_m2": 0.4, "asymmetry": 0.69, "isotope": "27Al", "quadrupole_coupling_size_MHz": 1.43, "highest_NQR_line_MHz": 0.399}, "Sn": {"Vzz_1e21_V_per_m2": -1.71, "asymmetry": 0.63}}}, "ground_state": {"method": "r²SCAN", "program": "dft", "energy_above_hull_meV_per_atom": 35, "magnetic_order": "none"}, "notes_on_the_results": {"notes": ["At Cu1, a coarser mesh of k-points changes the gradient by 15%.", "By Löwdin's projections, Cu2's d orbitals hold 9.76 electrons, and dxy + dx²−y² − (dxz + dyz)/2 − dz² is +0.01, with z along the axis of Vzz; Cu3's d orbitals hold 9.76 electrons, and dxy + dx²−y² − (dxz + dyz)/2 − dz² is −0.01, with z along the axis of Vzz; Cu4's d orbitals hold 9.76 electrons, and dxy + dx²−y² − (dxz + dyz)/2 − dz² is +0.01, with z along the axis of Vzz. These counts move charge from anions to cations, so they compare only between sites with like neighbours, and to about 0.03 electron. A positive imbalance makes Vzz more positive, but uneven p orbitals, which aren't counted, often outweigh it.", "At Al and Sn, a coarser mesh of k-points may change the gradient by up to a quarter, or by 0.04 × 10²¹ V/m² where it is small.", "Where the asymmetry is near 1, Vzz's sign and axis say little."]}, "run_times": {"this_property": ["r²SCAN single point with electric field gradients, 2 runs (8 atoms): 25 s (1,760 k-points) and 43 s (3,640 k-points) on 16 vCPUs (AMD EPYC).", "r²SCAN single point (8 atoms, 864 k-points): 66 s on 4 vCPUs (AMD EPYC).", "Together these used 23 vCPU-minutes."]}}